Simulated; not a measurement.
{"material": "amorphous Sb₈Ge₅S₅₀Te₃₇", "nominal_atomic_percent": {"Ge": 5.0, "S": 50.0, "Sb": 8.0, "Te": 37.0}, "how_its_cells_were_made": "A learned potential (a NEP) cooled 6 melts of about 100 atoms (starting temperature 1200 K) at 0.7 K/ps, under 0.3 GPa, and another, PET-MAD, annealed them. VASP, in r²SCAN+rVV10 without spin, then relaxed each glass's atoms and volume at 0 K. The melts were cooled under a load, which was chosen to bring six trial glasses near their measured densities. So fast a quench leaves more disorder than a real glass has, and the composition may really crystallise or unmix.", "cell": "Number 1 of 6. One cell's values scatter about the glass's.", "atoms_in_the_cell": {"Ge": 5, "S": 50, "Sb": 8, "Te": 37}, "structure": {"method": "A learned potential's quench, last relaxed in r²SCAN+rVV10 by our DFT code.", "cubic_cell_side_angstrom": 14.48, "positions_angstrom": {"Ge": [[12.57, 14.1, 0.81], [9.59, 9.89, 5.61], [12.43, 3.05, 0.07], [7.93, 5.26, 8.37], [7.28, 12.52, 11.21]], "S": [[7.43, 9.69, 5.23], [9.38, 13.26, 11.34], [9.92, 9.53, 7.8], [0.72, 6.45, 0.24], [11.94, 4.76, 1.43], [6.57, 6.34, 9.74], [2.64, 1.34, 14.06], [7.1, 3.43, 7.43], [3.85, 11.17, 6.68], [5.51, 14.42, 5.7], [0.28, 4.84, 3.83], [3.76, 5.74, 3.36], [7.32, 10.4, 10.56], [8.53, 11.16, 1.91], [0.31, 11.59, 7.39], [3.78, 12.52, 8.15], [13.55, 1.55, 1.29], [8.34, 6.7, 12.68], [8.42, 7.6, 1.37], [7.15, 3.69, 13.04], [9.87, 4.53, 9.38], [13.14, 13.87, 5.09], [10.36, 2.53, 13.88], [9.51, 2.57, 9.9], [0.57, 6.19, 11.08], [10.77, 8.57, 4.27], [11.95, 13.7, 13.22], [5.36, 4.7, 12.94], [3.0, 10.91, 2.09], [1.2, 13.67, 10.52], [14.13, 12.71, 1.6], [9.48, 10.85, 0.1], [2.68, 0.34, 1.39], [10.42, 11.98, 5.54], [10.79, 13.76, 2.07], [4.52, 4.65, 0.36], [9.93, 1.44, 8.23], [4.96, 7.64, 6.3], [4.35, 9.34, 12.03], [2.18, 3.41, 8.63], [4.63, 14.46, 1.9], [7.21, 4.6, 3.56], [11.01, 2.68, 4.54], [13.82, 3.52, 12.94], [6.15, 14.06, 10.03], [13.51, 2.14, 7.27], [8.46, 6.69, 6.76], [6.4, 12.29, 13.25], [9.56, 6.57, 14.23], [7.59, 12.42, 7.76]], "Sb": [[9.55, 13.36, 13.85], [9.56, 4.19, 1.06], [12.39, 11.91, 3.17], [1.53, 13.7, 8.01], [13.51, 6.05, 13.03], [6.61, 9.8, 12.95], [9.92, 12.03, 8.05], [7.0, 8.6, 7.44]], "Te": [[1.58, 10.33, 0.14], [2.54, 11.9, 11.4], [3.24, 9.08, 3.67], [1.27, 4.5, 6.14], [10.52, 7.39, 10.71], [2.32, 1.72, 4.86], [12.26, 7.23, 8.49], [6.13, 10.65, 1.64], [13.32, 9.55, 13.12], [6.56, 1.4, 13.66], [9.04, 6.8, 3.52], [14.42, 8.54, 2.31], [14.42, 10.17, 4.55], [11.95, 9.43, 1.21], [7.8, 13.67, 5.36], [3.37, 7.97, 8.09], [4.75, 0.55, 11.77], [5.9, 2.76, 9.49], [5.2, 4.69, 4.82], [1.16, 7.33, 6.61], [13.02, 6.35, 4.5], [13.58, 5.08, 9.52], [4.31, 5.05, 9.29], [0.85, 9.65, 10.65], [5.42, 7.95, 2.36], [11.29, 4.6, 5.95], [4.43, 12.56, 4.62], [13.33, 1.7, 4.77], [2.29, 3.75, 14.44], [5.66, 2.17, 2.71], [12.19, 0.55, 8.43], [1.71, 13.47, 4.74], [11.01, 9.95, 11.59], [13.44, 11.07, 9.3], [3.64, 1.9, 7.46], [8.02, 0.89, 2.78], [2.74, 8.05, 13.5]]}}, "density": {"method": "The volume that VASP's r²SCAN+rVV10 gave after the learned potential's quench.", "known_error": "It was about 4% under the measured density in 32 chalcogenide glasses and films.", "g_per_cm3": 4.19}, "thermal_conductivity": {"method": "Calculated by the harmonic theory of Allen and Feldman, in r²SCAN+rVV10 without spin, by our plane-wave PAW DFT code. That relaxed the cell's atoms again at its volume, to 0.003 eV/Å, and found its force constants by perturbation theory, at 300 eV and Γ. They were interpolated to 4×4×4 wavevectors. The long-ranged forces of the Born charges are left out in this cell, where the filled and empty levels at that k-point, which may be a defect's, lie within 0.5 eV, and the levels there are smeared by 0.05 eV. A mode's diffusivity sums its couplings to the others by the heat flux, and we gave that sum's delta function a Gaussian's standard deviation of 0.42 meV, which is four spacings of the lower half of the modes. The modes have Bose–Einstein statistics, and the structure is frozen at every temperature. Anharmonicity, the long free paths of sound waves, any electrons' heat and a film's interfaces are left out.", "known_error": "It usually reads low, and it failed its check on changes. For about 35 chalcogenide glasses and films at room temperature, it gave a median of about 0.75 of the measured value, and 0.6 to 1.15 for eight in ten. Most bulk selenides read about 0.7, as did Ge₂Sb₂Te₅, the best-measured film, while one laboratory's films and two Te-rich glasses mostly read high. It followed the changes among bulk Ge–Ga–Se glasses, but among like tellurides it did worse than assuming none. Other temperatures are unchecked, and many such glasses soften or crystallise below 600 K.", "at_300_k_w_per_m_k": 0.139, "along_x_y_and_z_at_300_k_w_per_m_k": [0.145, 0.145, 0.127], "by_temperature_w_per_m_k": {"100 K": 0.126, "150 K": 0.133, "200 K": 0.136, "250 K": 0.138, "300 K": 0.139, "400 K": 0.14, "500 K": 0.14, "600 K": 0.141}}, "run_times": ["r²SCAN+rVV10 relaxation, perturbation theory and Allen–Feldman sums in our DFT code (100 atoms): 601 s on 16 vCPUs (AMD EPYC)."]}